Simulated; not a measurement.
{"formula": "KHF2", "space_group": "I4/mcm", "property": "point defect", "of": {"defect": "V on K's site"}, "method": {"name": "r²SCAN supercell at one k-point, searched from several starting structures in PBEsol, corrected for its size, and set against HSE06's band edges", "program": "VASP 6.6.1, with our DFT code for the band edges and the permittivity, and pydefect 0.10.1 for the correction", "known_error": "Twenty-nine levels of Ti to Cu, nearly all in tetrahedral semiconductors, were 0.2 eV from measured ones on average, but both in gaps of over 3.5 eV were 0.8 too high; formation energies were 0.5 eV off for Schottky and Frenkel pairs, nearly all in halides, and a like calculation of neutral oxygen vacancies was 0.8 eV off."}, "notes": ["Charges from +4 to 0 were calculated, in a supercell of 64 atoms whose images lie 10.4 Å apart. There, at one mean-value k-point, away from Γ, VASP relaxed 29 defect structures with PBEsol, and then, with r²SCAN, the best at each charge that the defect held. A relaxation stops, often at its first step in the second functional, once it is predicted to gain under 4 meV more in the first or 8 meV in the second, and that gain is counted. One that runs out of steps may have up to 50 meV left. The size correction (after Kumagai and Oba) uses a static permittivity of 4.5 to 6.9 by axis.", "Only the nearest neighbours are listed, so longer bonds may be left out.", "The remaining notes are on the crystal's structure and ground state.", "The gap of a halide in r²SCAN is typically 25 to 35% too narrow, by our tests."], "caution": "Some of these results are doubtful; see the notes after them.", "structure": {"cell": {"a": 5.615, "c": 6.731}, "sites": [["K", "4a", 0, 0, 0.25], ["H", "4d", 0, 0.5, 0], ["F", "8h", 0.1434, 0.6434, 0]], "relaxed_in": "r²SCAN", "starting_structure": "a measured one from the Crystallography Open Database"}, "values": {"stable_charges": null, "transition_levels": null, "formation_energy_with_fermi_level_at_valence_band_top_eV": null, "formation_energy_with_fermi_level_in_mid_gap_eV": null}, "ground_state": {"method": "r²SCAN", "program": "our DFT code", "energy_above_hull_meV_per_atom": 0, "magnetic_order": "none"}, "notes_on_the_results": {"notes": ["The band edges are HSE06's, by our DFT code, 9.4 eV apart. Aligned by the mean electrostatic potential, HSE06's valence-band top lies 1.09 eV below r²SCAN's, and its conduction-band bottom 0.31 eV above r²SCAN's, whose gap is 7.99 eV with the supercell's settings. Unless it is said below, a deep level stays put while those edges move, so its depth changes by that edge's shift.", "The defect's levels aren't settled, since at a charge of +4 a run didn't finish or didn't settle.", "The study goes on without counting those runs of the defect, so none of the numbers below is settled. As the Fermi level rises through the gap, the defect's charge goes from +4 to +3, then +2, then +1, then 0. (+4/+3) lies 0.22 eV above the valence-band top and 9.18 eV below the conduction-band bottom. (+3/+2) lies 2.42 eV above the valence-band top and 6.98 eV below the conduction-band bottom. (+2/+1) lies 4.86 eV above the valence-band top and 4.54 eV below the conduction-band bottom. (+1/0) lies 8.24 eV above the valence-band top and 1.16 eV below the conduction-band bottom.", "At a charge of +4, it has 8 F at 1.89 to 1.97 Å and 8 H at 2.95 to 3.03 Å, where K had 8 F at 2.74 Å and 8 H at 3.27 Å, and 8 F atoms have moved 0.8 Å towards the defect's site. At a charge of +3, with one unpaired electron and 93% of the atoms' spin on one V, it has 8 F at 1.95 to 2.03 Å and 8 H at 2.94 to 2.98 Å, where K had 8 F at 2.74 Å and 8 H at 3.27 Å, and 8 F atoms have moved 0.7 to 0.8 Å towards the defect's site. At a charge of +2, with two unpaired electrons and 98% of the atoms' spin on one V, it has 7 F at 2.01 to 2.07 Å and 7 H at 2.82 to 3.08 Å, where K had 8 F at 2.74 Å and 8 H at 3.27 Å (of which 1 H is now 3.72 Å away and 1 F is now 3.29 Å away), and lies 0.4 Å off the site, and 5 F atoms have moved 0.7 to 0.9 Å towards the defect's site. At a charge of +1, with three unpaired electrons and 98% of the atoms' spin on one V, it has 6 F at 2.11 to 2.17 Å and 6 H at 2.80 to 3.21 Å, where K had 8 F at 2.74 Å and 8 H at 3.27 Å (of which 2 H are now 3.65 to 3.68 Å away and 2 F are now 3.30 Å away), and lies 0.5 Å off the site, and 2 F atoms have moved 0.8 Å towards the defect's site. At a charge of 0, with four unpaired electrons and 96% of the atoms' spin on one V, it has 4 F at 2.17 Å and 4 H at 2.67 to 2.89 Å, where K had 8 F at 2.74 Å and 8 H at 3.27 Å (of which 4 H are now 4.05 to 4.08 Å away and 4 F are now 3.34 to 3.76 Å away), and lies 1.1 Å off the site.", "Formation energy, not settled: 2.88 eV with the Fermi level in mid-gap (−9.16 eV at the valence-band top and 6.58 eV at the conduction-band bottom), under the conditions of growth that favour the defect most, with chemical potentials, counted from the elements at 0 K, of −4.82 eV for V and −2.71 eV for K, in equilibrium with H₂ gas at 1000 K and 1 bar and solid K₂VF₆ from OQMD. Where the energy is below zero, the defect would form until it had moved the Fermi level.", "At a charge of +1 the defect can capture a hole from the valence-band top, which frees 4.86 eV. Its luminescence isn't settled, since its levels aren't, so these numbers are only for information. The atoms then move, by 6.2 amu^½ Å in mass-weighted distance, and give 2.18 eV to phonons, so the emission peaks at 2.67 eV. Of that relaxation, 0.76 eV is the correction for the cell's size, mostly for the ions' polarisation beyond it. The motion and its forces are only those within the cell. By the forces that set off that motion, the phonons' mean energy is 127 meV, and so the Huang–Rhys factor is 17. That makes the band 1.24 eV wide at half its height in the cold, and 1.25 eV at 300 K. The two states' parabolas cross 0.82 eV up, which is the classical barrier to capture without light. Any error in HSE06's gap passes into these energies.", "At a charge of +4 at least one starting structure didn't settle, or rearranged the whole cell, and is left out. Where V has a partly filled d or f shell, its levels are less sure, since r²SCAN misplaces such a shell. No run was made at a negative charge, since the search stops where PBEsol shows no level of the defect's own for more electrons, so such a state isn't ruled out. That near the valence-band top, and at so high a charge, (+4/+3) may not lie in the gap at all, given the error of the correction for the cell's size."]}, "run_times": {"this_property": ["Our DFT code, r²SCAN single point (8 atoms, 5×5×5 k-mesh): 5 s on 4 vCPUs (AMD EPYC).", "Our DFT code, HSE06 single point with band energies, 2 runs (8 atoms, 75 k-points): 11 s (bands at 1 k-point) and 13 s (bands at 2 k-points) on 16 vCPUs (AMD EPYC).", "Our DFT code, r²SCAN single point with band energies (8 atoms, 6×6×6 k-mesh, bands at 4 k-points): 6 s on 4 vCPUs (AMD EPYC).", "Our DFT code, r²SCAN DFPT Γ-point phonons, permittivity and Born charges with their ground state (8 atoms, 5×5×5 k-mesh, further k-points of its own for the field's response): 14 s on 16 vCPUs (AMD EPYC).", "pydefect, finite-size charge corrections, 24 runs: 2 to 3 s each on 4 vCPUs, summing to 56 s.", "Its runs, timed or not, include those on the perfect crystal, and any on an element, but not those behind its hull of competing phases."]}}